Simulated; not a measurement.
{"formula": "MoS2", "space_group": "P6_3/mmc", "property": "point defect", "of": {"defect": "Zn on Mo's site"}, "method": {"name": "HSE06 supercell at one k-point, with the atoms relaxed from where r²SCAN+rVV10 left them after a search in PBEsol, and corrected for its size, with r²SCAN+rVV10's changes of energy in a larger supercell of 114 atoms", "program": "VASP 6.6.1, with our DFT code for the band gap and the permittivities, and pydefect 0.10.1 for the correction", "known_error": "This sort of defect wasn't checked systematically, but donors' levels deeper than 0.1 eV were 0.3 eV from measured ones on average, and anion vacancies' 0.5 eV; those tests had no larger supercell and no relaxation in the hybrid. This method failed a later check on impurities of many sorts, though it would have passed without the cases in Ge. It missed 11 of 52 measured levels, and we allowed at most a fifth. With each missed one put at a band edge, it was off by 17% of the gap on average, and a guess of mid-gap by 24%. That leaves out 54 more, which it hadn't settled or hadn't been run for. Of the 33 in hosts other than Ge it missed 2, and was off by 9%, against that guess's 24%."}, "notes": ["Charges from 0 to −2 were calculated, in a supercell of 54 atoms whose images lie 9.5 Å apart. There, at one mean-value k-point, away from Γ, VASP relaxed 13 defect structures with PBEsol, and then, with r²SCAN+rVV10, the best at each charge that the defect held. A relaxation stops, often at its first step in the second functional, once it is predicted to gain under 4 meV more in the first or 8 meV in the second, and that gain is counted. One that runs out of steps may have up to 50 meV left. The size correction (after Kumagai and Oba) uses a static permittivity of 5.8 to 14.8 by axis."], "caution": "Some of these results are doubtful; see the notes after them.", "values": {"host_band_gap_eV": 1.45, "stable_charges": [0, -1, -2], "further_charges_may_be_stable": true, "transition_levels": [{"charges": "0/-1", "above_valence_band_eV": 0.28, "below_conduction_band_eV": 1.18}, {"charges": "-1/-2", "above_valence_band_eV": 1.15, "below_conduction_band_eV": 0.3}], "capture_of_a_carrier": {"charge_before": -2, "captures": "hole", "zero_phonon_line_eV": 1.15, "relaxation_energy_eV": 0.03, "mean_phonon_energy_meV": null, "huang_rhys_factor": null, "classical_barrier_to_nonradiative_capture_eV": null, "emission_peak_if_radiative_eV": 1.13, "emission_width_at_300_K_eV": 0.09}}, "structure": {"cell": {"a": 3.173, "c": 12.435}, "sites": [["Mo", "2c", "1/3", "2/3", 0.25], ["S", "4f", "1/3", "2/3", 0.6249]], "relaxed_in": "r²SCAN+rVV10", "starting_structure": "a measured one from the Crystallography Open Database"}, "ground_state": {"method": "r²SCAN+rVV10", "program": "our DFT code", "energy_above_hull_meV_per_atom": 0, "magnetic_order": "none"}, "notes_on_the_results": {"notes": ["VASP then relaxed the perfect cell and three of the defect's structures in HSE06, on the same lattice but without dispersion forces. The perfect cell's atoms moved by up to 0.02 Å, which gained 0.19 eV, and the defect's structures were given the same moves beforehand. The valence-band top is the perfect cell's highest level, moved by r²SCAN's step from its k-point to the true top. The gap of 1.45 eV is HSE06's by our DFT code on r²SCAN's structure, less the 0.02 eV by which relaxing narrowed it at the cell's k-point.", "With r²SCAN+rVV10, VASP also relaxed the states that are stable or nearly so in a larger supercell, of 114 atoms whose images lie 13.8 Å apart, and corrected them likewise. That changed their energies by −0.03 eV at 0, −0.09 eV at −1 and −0.05 eV at −2. HSE06 wasn't run in that cell, and its energies at those charges are given the same changes.", "As the Fermi level rises through the gap, the defect's charge goes from 0 to −1, then −2. (0/−1) lies 0.28 eV above the valence-band top and 1.18 eV below the conduction-band bottom. (−1/−2) lies 1.15 eV above the valence-band top and 0.30 eV below the conduction-band bottom. No positive state was found to be stable in the gap.", "Counting from the valence-band top, the study from r²SCAN+rVV10's energies, in HSE06's gap of 1.47 eV on r²SCAN's structure, has (0/−1) at 0.37 eV; (−1/−2) at 1.05 eV.", "At a charge of −2, with two unpaired electrons and 79% of the atoms' spin on four Mo, it has 6 S at 2.46 Å, where Mo had 6 S at 2.39 Å. At a charge of −1, with one unpaired electron and 88% of the atoms' spin on six Mo, it has 6 S at 2.48 Å, where Mo had 6 S at 2.39 Å. At a charge of 0, with two unpaired electrons and 75% of the atoms' spin on four Mo, it has 6 S at 2.46 to 2.50 Å, where Mo had 6 S at 2.39 Å.", "The defect's own relaxation in HSE06 gained 0.02 eV at 0, 0.02 eV at −1 and 0.01 eV at −2.", "At a charge of −2 the defect can capture a hole from the valence-band top, which frees 1.15 eV. The atoms then move, by 0.6 amu^½ Å in mass-weighted distance, and give 0.03 eV to phonons, so the emission peaks at 1.13 eV. They relax too little within the cell for the phonons' energy to be told from noise, but by a classical estimate the band is 0.09 eV wide at half its height at 300 K. As it came, that energy is 35 meV, for a Huang–Rhys factor of 0.8, which is only for information. The two states' parabolas cross 11.1 eV up, which is the classical barrier to capture without light. Any error in HSE06's gap passes into these energies. With so little relaxation the barrier can't be told from noise either. In our one test, HSE06 put the emission of C in GaN 0.6 eV too low.", "No run was made at a positive charge, since the search stops where PBEsol shows no level of the defect's own for more holes, so such a state isn't ruled out. That near the conduction-band bottom, and at so high a charge, (−1/−2) may not lie in the gap at all, given the error of the correction for the cell's size.", "No charge more negative than −2 was calculated, though it may reach one, so a level may be missing. This Zn has four valence electrons fewer than the Mo that it replaces, so the defect could take electrons as far as a charge of −4, and may well have further acceptor levels. Each charge's spin was chosen at a k-point that splits degenerate levels, and in PBEsol unless another came close there, so a higher one may be the true one. Only the nearest neighbours are listed, so longer bonds may be left out.", "In r²SCAN another spin lay about as low at a charge of 0, −1 and −2. The hybrid wasn't run with that spin, so such a charge may be more stable than it seems here.", "The functionals r²SCAN+rVV10 and HSE06 agree that this defect can turn negative (an acceptor level), and that it is stable at a charge of 0, −1 and −2. A level counts here however deep it is, and needn't dope the crystal. Further charges may be stable in each. Of the levels that can be compared, (−1/−2) differs most: r²SCAN+rVV10 and HSE06 put it 71% and 79% of the way up their gaps, and differ by 8% of the gap. These results aren't independent: the hybrid starts from r²SCAN+rVV10's structures and spins and tries no other charge, and r²SCAN+rVV10 takes HSE06's band edges. The defect wasn't calculated in DD-RSH-CAM.", "Across a series of dopants on Mo's site in this crystal, r²SCAN+rVV10, HSE06 and DD-RSH-CAM agree on the trend of the levels that all three give as values. Among 20 dopants, 224 pairs of those levels have the same charges and lie at least 5% of the gap apart in some functional, and all three put 224 of these pairs in the same order. That leaves out any level that one of them doesn't settle, on which they may agree less. On whether a dopant can turn positive, negative, both or neither anywhere in the gap, they agree for 19 of the 20 whose stable charges all three give.", "The remaining notes are on the crystal's structure and ground state.", "At its size, the gap in r²SCAN+rVV10 is typically 20 to 40% too narrow, by our tests, and can be under half the real one."]}, "run_times": {"this_property": ["Our DFT code, r²SCAN single point, 2 runs (6 atoms): 4 s (98 k-points) and 9 s (432 k-points) on 4 vCPUs (Intel Xeon).", "Our DFT code, r²SCAN single point with band energies, 4 runs (6 atoms): from 7 s (98 k-points, bands at 8 k-points) to 11 s (98 k-points, bands at 79 k-points) on 4 vCPUs (Intel Xeon), summing to 34 s.", "Our DFT code, HSE06 single point with band energies (6 atoms, 243 k-points, bands at 4 k-points): 47 s on 16 vCPUs (Intel Xeon).", "Our DFT code, r²SCAN DFPT Γ-point phonons, permittivity and Born charges with their ground state (6 atoms, 243 k-points, further k-points of its own for the field's response): 12 s on 16 vCPUs (Intel Xeon).", "pydefect, finite-size charge corrections, 17 runs: 2 to 3 s each on 4 vCPUs (AMD EPYC), summing to 38 s.", "Its runs, timed or not, include those on the perfect crystal, and the semilocal search for the defect's structures."]}}